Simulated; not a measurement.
{"formula": "TiPtP", "space_group": "P-62m", "property": "magnetic moments under pressure", "method": {"name": "r²SCAN, from cells of slightly less and more volume with the shape and atoms relaxed, at 0 K", "program": "dft", "known_error": "In our tests of r²SCAN on three strongly magnetic metals, the net moment's fall with pressure was within 12% of the measured one in two of them, but three times too small in YFe₂, and in 29 crystals whose d ln m/d ln V was 1 or more, another meta-GGA found no magnetic order in half, and typically differed by a factor of two in the rest."}, "notes": ["The values leave out spin–orbit coupling."], "caution": "The crystal's structure or ground state is in some doubt; see the notes after the results.", "values": {"log_moment_slope_with_log_volume": 2.7, "hydrostatic_bulk_modulus_GPa": 189}, "structure": {"cell": {"a": 6.312, "c": 3.795}, "sites": [["Ti", "3f", 0.3967, 0, 0], ["Pt", "3g", 0.7275, 0, 0.5], ["P", "1a", 0, 0, 0], ["P", "2d", "1/3", "2/3", 0.5]], "relaxed_in": "r²SCAN", "starting_structure": "a calculated one from the Alexandria database"}, "ground_state": {"method": "r²SCAN", "program": "dft", "energy_above_hull_meV_per_atom": 82, "magnetic_order": "ferromagnetic", "kind_of_order_is_decided_in_this_method": false}, "notes_on_the_results": {"notes": ["With 2% less and more volume (steps of 0.02 in ln V), and the shape and atoms relaxed, in the same magnetic order, the pressure changes by +3.96 and −3.59 GPa, which is a bulk modulus of 189 GPa. Each 1% of volume changes a by 0.29% and c by 0.42%.", "The integral of the spin density's size, which is 0.08 μB per atom, changes by −5.48% when squeezed and by +5.32% when stretched, so d ln m/d ln V is 2.70. The net moment changes by −0.009 and +0.008 μB per formula unit.", "The remaining notes are on the crystal's structure and ground state.", "The magnetic order is undecided, since the lowest states are too close to rank with confidence. DFT often gives a metal weak moments that the real one lacks, so this one's may not be real."]}, "run_times": {"this_property": ["r²SCAN relaxation in a fixed cell, 5 runs (9 atoms, 832 k-points, spin-polarised): from 13 s (1 step) to 58 s (3 steps) on 16 vCPUs, summing to 3.6 min."]}}